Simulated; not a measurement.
{"material": "amorphous Mo₆₀W₄₀", "nominal_atomic_percent": {"Mo": 60.0, "W": 40.0}, "how_its_cells_were_made": "The learned potential PET-MAD-S 1.6 cooled 6 melts of about 100 atoms (starting temperature 2500 to 2600 K) at 20 to 180 K/ps, with its pressure corrected to DFT's, to 45% of their starting temperature, and then to 300 K in a few ps. VASP, in r²SCAN at one k-point, without spin, then relaxed each glass's atoms and volume at 0 K. So fast a quench leaves more disorder than a real glass has, and the composition may really crystallise or unmix.", "cell": "Number 2 of 4. One cell's values scatter about the glass's.", "atoms_in_the_cell": {"Mo": 60, "W": 40}, "structure": {"method": "A learned potential's quench, relaxed in r²SCAN by VASP.", "cubic_cell_side_angstrom": 11.762, "positions_angstrom": {"Mo": [[2.78, 4.71, 3.64], [2.29, 9.88, 7.09], [1.69, 7.78, 0.31], [7.72, 6.39, 4.42], [3.65, 0.82, 6.06], [6.3, 6.91, 1.72], [5.47, 8.81, 3.65], [1.12, 7.29, 7.62], [4.06, 3.28, 8.05], [3.84, 11.49, 8.54], [4.73, 9.79, 6.11], [8.11, 5.7, 8.32], [0.18, 4.2, 3.75], [4.7, 4.3, 1.6], [10.47, 10.94, 9.83], [7.09, 8.32, 8.19], [6.12, 1.83, 2.59], [1.94, 3.01, 1.35], [3.55, 5.56, 6.6], [9.47, 1.18, 11.38], [4.71, 9.07, 0.68], [11.27, 8.65, 2.22], [5.02, 3.24, 5.0], [4.26, 1.68, 0.63], [9.6, 4.77, 5.69], [10.53, 0.52, 7.23], [8.14, 10.15, 10.29], [0.66, 8.73, 4.9], [3.05, 7.73, 5.06], [7.76, 11.28, 3.22], [2.46, 2.03, 10.15], [6.82, 0.06, 0.36], [10.1, 10.33, 4.93], [2.97, 6.11, 9.48], [3.05, 9.11, 10.01], [8.58, 8.6, 3.28], [5.55, 9.79, 10.1], [1.28, 6.82, 3.03], [8.11, 0.93, 9.01], [9.68, 10.87, 1.19], [3.69, 6.97, 2.23], [4.21, 3.92, 10.74], [0.62, 8.72, 9.66], [7.28, 9.43, 1.13], [0.77, 10.14, 0.15], [7.08, 4.38, 2.41], [7.36, 9.36, 5.44], [9.48, 4.26, 3.18], [5.54, 5.92, 8.83], [11.75, 11.15, 3.07], [2.92, 10.86, 4.25], [6.56, 4.55, 6.5], [7.65, 2.63, 4.69], [6.56, 3.47, 9.07], [6.34, 10.97, 7.8], [6.85, 2.56, 11.71], [6.06, 1.77, 7.08], [2.41, 3.33, 5.75], [5.73, 0.1, 4.71], [2.2, 5.33, 0.52]], "W": [[9.04, 3.44, 9.85], [4.56, 6.7, 11.36], [1.7, 1.47, 7.57], [4.81, 11.14, 2.22], [6.9, 5.11, 11.33], [5.35, 1.2, 9.92], [10.02, 7.48, 6.43], [8.13, 0.38, 5.99], [9.61, 5.89, 10.72], [3.35, 11.31, 11.41], [10.19, 1.52, 4.52], [8.66, 1.73, 2.16], [0.73, 5.73, 5.75], [11.23, 2.28, 1.87], [1.21, 11.37, 9.32], [0.35, 0.94, 11.53], [1.44, 4.27, 8.37], [10.52, 6.71, 3.94], [2.43, 9.41, 2.31], [5.18, 5.77, 4.08], [11.42, 9.67, 7.35], [11.74, 3.66, 11.03], [5.89, 7.19, 6.18], [11.36, 5.7, 1.26], [3.66, 1.86, 3.37], [10.71, 5.12, 8.18], [10.22, 8.42, 11.62], [2.04, 0.34, 1.83], [8.87, 6.59, 1.54], [4.16, 8.07, 7.96], [7.38, 7.57, 10.78], [11.56, 3.06, 6.37], [11.24, 2.1, 9.07], [0.72, 11.58, 5.73], [9.88, 7.95, 9.02], [1.16, 1.72, 4.08], [0.41, 6.2, 10.26], [8.86, 2.83, 7.25], [9.24, 3.87, 0.66], [8.88, 10.13, 7.57]]}}, "density": {"method": "The volume that VASP's r²SCAN gave after the learned potential's quench.", "known_error": "Against 31 measured amorphous metals it was 3% high on average, and its root-mean-square error in a change was 9%.", "g_per_cm3": 13.4}, "resistivity": {"method": "Calculated by the Kubo–Greenwood formula, in r²SCAN without spin, by our plane-wave PAW DFT code, at 500 eV on a shifted 3×3×3 mesh. The formula's delta function is broadened to a half-width of 0.1 eV at 1/e of its height. The conductivity is averaged over the axes. The structure is VASP's relaxed one, with no thermal motion, so the temperature enters only by the Fermi function. Spin–orbit coupling, localisation beyond the cell, and a real sample's impurities, voids and surfaces are left out.", "known_error": "It narrowly missed our bar on 93 measured amorphous metals with under 40% of Mn, Fe and Co. It was about 10% low on average, and the root-mean-square error of the logarithm was 26% (32% among films), against 53% for one constant. By a split made afterwards, the 71 that are based on transition metals give 21% against 28%, with 83% of clearly different pairs in the right order, where our bar is 85%. All ten that measure over 300 µΩ cm came out at 0.4 to 0.7 of that. Only one of the 93 held nitrogen, and none was a boride or phosphide of an early transition metal.", "cautions": ["Some of these results are doubtful; see the notes after them."], "at_300_k_microohm_cm": 108.0, "at_other_broadenings_microohm_cm": {"0.05 eV": 111.0, "0.2 eV": 108.0, "0.4 eV": 104.0}, "notes_on_the_results": {"cautions": ["In this cell, Bragg reflections are stronger than in most of our glasses, and such partial order can lower the resistivity.", "Among the checked alloys that were calculated at 100 to 200 µΩ cm, one constant did as well as this method (22%), so a small difference from another such alloy may not be real."]}}, "density_of_states": {"method": "Our sums over the same levels, in r²SCAN without spin, by our plane-wave PAW DFT code, each broadened by exp(−x²/s²) with s = 0.15 eV, and counting both spins.", "known_error": "It wasn't checked against measurements. A measured Sommerfeld coefficient is larger than the bare one, by the electrons' coupling to vibrations and spins.", "at_the_fermi_level_per_ev_and_atom": 0.78}, "run_times": ["r²SCAN ground state and Kubo–Greenwood sums in our DFT code (100 atoms): 322 s on 16 vCPUs (AMD EPYC)."]}